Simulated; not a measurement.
{"step": "N2O* → NO* + N*", "face": "Mo(110)", "about": "Part of a network of reactions for the thermal atomic layer deposition of Mo on itself. The slab was cut from the crystal at rev-vdW-DF2's lattice (a = 3.149 Å), and is 6.7 Å thick, with its lowest 50% of atoms held. In rev-vdW-DF2's tests of this slab with Cl, CO and an adatom, a finer k-mesh than the energies' moved an energy of adsorption by up to 0.03 eV (1.5%), a wider cell (where the site was the same) by 0.02 eV (0.8%), and more held layers by 0.02 eV (0.9%), where the percentages are of those energies' mean size. ", "method": "Plane-wave PAW DFT in our DFT code. rev-vdW-DF2 made the structures and vibrations, from starts that learned potentials proposed, and r²SCAN+rVV10, optB88-vdW and RPBE are single points on those structures. optB88-vdW is close kin to rev-vdW-DF2, so their agreement shows little, and RPBE has no dispersion, so it binds large fragments too weakly. A star marks what is adsorbed. Each fragment is alone in its cell on a clean face, where a film that grows is crowded and rough. Energies are electronic, with no zero-point energy unless they say so. The slab is Mo64, with its lowest 32 atoms held, in a cell of 1.12 nm² by 22.5 Å, with a dipole correction. Its k-mesh is 2×2 shifted for structures and 3×3 for energies, which are extrapolated from a Gaussian smearing of 0.2 eV. Each energy had a search for lower electronic states. rev-vdW-DF2's also tested for a magnet, and the other methods have spin only where it found one. Wavenumbers are with the slab held still, so by the reduced mass the stretch of a bond to one of its atoms is too low, by up to about half where that atom is much the lighter. Reactants and products are each at their lowest found, and apart, from runs that aren't among those timed here. For a metal complex that any cycle doses, a whole silane, H2, O2, O3 and N2O, that is only among the forms in which it lands from the gas. Free molecules and solids were relaxed in rev-vdW-DF2 too, in cells and meshes of their own, and each method has one cutoff for them and the slab. Atoms count as bonded within 1.22 times the sum of their covalent radii plus 0.1 Å, and hollows of different stacking aren't told apart.", "search": "The learned potential PET-MAD began 18 scans and 40 guesses with the bonds half made, and refined the lowest, which it also tried at 24 other places. Another learned potential climbed from 32 copies of the lowest tops. DFT tried 2 of the lowest paths, and a lower one may exist. Moves between sites and conformers are taken to be faster than the step. One calculator jumped between all these structures, which is the likely cause of any warning on its trajectory's energy.", "known_errors": ["Against 15 barriers of small molecules on Ru, Rh, Ir and NiAl, derived from measurements (three are those of functionals that match molecular beams, one of them RPBE), the mean absolute error was 0.41 eV (46% of the mean size) in rev-vdW-DF2, 0.50 (55%) in r²SCAN+rVV10, 0.35 (39%) in optB88-vdW and 0.16 (18%) in RPBE. On average rev-vdW-DF2 put the 7 from the gas 0.56 eV (77%) too low, the 5 splittings on the surface 0.29 eV (31%) too low and the 3 recombinations 0.28 eV (22%) too high. In rev-vdW-DF2, 29 differences between them of over 0.2 eV (0.87 on average) were 58% off, and 86% had the right sign. So rev-vdW-DF2 missed our pass mark (0.2 eV and 25%, with differences under 50% off and 85% right in sign). RPBE met it. Trends between faces are barely tested. No measured case had a halogen, a precursor or a large ligand, or was on Mo or a silicide.", "A random 162 steps were searched again on PET-MAD alone, about three times as hard and from another seed. In rev-vdW-DF2 its top was over 0.1 eV lower (about 14% of a typical barrier) in 24, and that much higher in 11. Only 10 of the lower ones were converged saddles that lead to the products, and those were at most 0.5 eV lower.", "As a test of the program alone, VASP made r²SCAN+rVV10 single points on the same structures for 1099 steps of smaller fragments without spin. Its barriers differed from our DFT code's by a mean 0.004 eV (0.6% of their mean size), and by at most 0.03."], "outcome": "On the lowest proposed path DFT couldn't converge this step's saddle, so the barrier is only an estimate, which may be too high or too low. The top is no stationary point: DFT relaxed it with its reacting coordinates held where PET-MAD's path was highest, and with springs on any other bond within the adsorbate that was about to part. ", "in_rev-vdW-DF2": {"apart": {"N*": "N to 3 Mo", "NO*": "N to 3 Mo; O to 2 Mo"}, "at_the_top": {"bonds_to_the_slab_Å": {"N1–Mo(s)": [2.0, 2.04, 2.17], "N2–Mo(s)": [2.03, 2.57], "O3–Mo(s)": [2.06]}, "own_bonds_Å": {"N1–N2": 1.71, "N2–O3": 1.31}, "bader_charge_e": -1.69, "bader_charges_e": {"N1": -0.97, "N2": -0.12, "O3": -0.6}, "work_function_eV": {"clean": 4.84, "with_it": 5.12}, "d_band_centre_of_the_bonded_atoms_when_clean_eV": -0.21, "largest_move_of_a_slab_atom_Å": 0.23, "wavenumbers_cm-1": "390i 145 216 290 385 398 463 573 1007", "structure_Å": "N1 0.00 0.00 1.23; N2 1.58 0.11 1.86; O3 2.03 -1.09 2.12; Mo(s) 1.49 1.08 0.08; Mo(s) -0.39 -1.56 0.04; Mo(s) -1.30 1.08 0.09; Mo(s) 2.48 -1.63 0.18"}}, "notes": ["N2O* has no energy, as it relaxed to N2* + O*."], "doubts": ["Some of these results are doubtful; see the notes after them."], "notes_on_the_results": {"doubts": ["On PET-MAD the molecule broke as it landed in 25 of 112 tries, so it probably also has a faster way to split than this one."]}, "run_times": ["a search for a fragment's poses with the learned potential PET-MAD (67 atoms): 565 s on 16 vCPUs (AMD EPYC).", "a search for a step's saddles with the learned potential PET-MAD (67 atoms): 1,146 s on 16 vCPUs (AMD EPYC).", "rev-vdW-DF2 search for a saddle and its ends in our DFT code, with the learned potential PET-MAD choosing the steps (67 atoms): 2,263 s on 16 vCPUs (AMD EPYC).", "rev-vdW-DF2 relaxation of a slab in our DFT code (64 atoms): 29 s on 16 vCPUs (AMD EPYC).", "rev-vdW-DF2 single point on a slab in our DFT code, with a search for lower electronic states, 3 runs (64 to 67 atoms): 19 to 362 s each on 16 vCPUs (AMD EPYC).", "r²SCAN+rVV10 single point on a slab in our DFT code, with a search for lower electronic states, 2 runs (64 to 67 atoms): 123 to 188 s each on 16 vCPUs (AMD EPYC).", "optB88-vdW single point on a slab in our DFT code, with a search for lower electronic states, 2 runs (64 to 67 atoms): 37 to 61 s each on 16 vCPUs (AMD EPYC).", "RPBE single point on a slab in our DFT code, with a search for lower electronic states, 2 runs (64 to 67 atoms): 32 to 56 s each on 16 vCPUs (AMD EPYC).", "searches for saddles and their ends with a learned potential, and not DFT (67 atoms): 19 s on one shared H100.", "rev-vdW-DF2 force constants of an adsorbate by finite differences in our DFT code (67 atoms): 334 s on 16 vCPUs (AMD EPYC)."]}